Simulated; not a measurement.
{"material": "amorphous SiO₂/largely crystalline HfO₂ with an oxide layer of 50% Ba and 50% Sr", "family": "dipole layers between amorphous silica and largely crystalline hafnia", "design": {"dopant": "Ba", "codopant": "Sr", "share": 50}, "added_cations_1e14_per_cm2": {"Ba": 3.63, "Sr": 3.63}, "method": "Learned potentials made this structure. NEP89 quenched the two films, and PET-MAD relaxed them, and then, with every mass set to 25 u, melted the middle of the stack at 5000 K, held it at 3200 K for 4.5 ps, cooled it to 1400 K in 9 ps and then to 100 K, and relaxed it. r²SCAN at 500 eV (PAW, Γ point, dipole correction) then relaxed it for up to 12 steps, towards 0.12 eV/Å. Atoms tagged 0 stayed where the potentials put them, and those tagged 2 moved as one body. The undoped stacks' and crystalline oxides' values were calculated beforehand in the DFT code, with the same PAW files. A threshold shift is the vacuum step of a blank, which is the same stack with a layer of HfO₂, less this stack's.", "check_against_measurements": "This method missed its check: for six elements, differences between mean shifts were 0.32 V off, where 0.25 was allowed and predicting no change gives 0.44. That supports a large change's direction, and not its size. The other quantities are unchecked. No measured shift was compared for Ba. Measured with Sr alone, in other stacks: the most negative of five caps of unknown dose (Kirsch et al., Applied Physics Letters, 2008), whose shifts were 0.25 to 0.6 V in size (Sivasubramani et al., VLSI Symposium 2007).", "limits": "There is no silicon channel, gate metal or fixed charge, and the layer was put at the interface by hand. The potentials have no explicit long-range electrostatics. PET-MAD's energies favour large dipoles more than r²SCAN's do, so it probably exaggerates differences between layers. The slab's free faces can set its gap. The melt's height is fixed by an assumed volume for each oxide, which the added thickness mostly repeats.", "note": "This is one small glass. Its step scatters from glass to glass by 0.6 to 1.2 V, depending on the layer, so only the mean of many is a prediction. A state's shares are as the DFT code divides it among the atoms, and another division would give other shares.", "zero_of_the_shifts": "The blank only adds HfO₂ to HfO₂, which should shift nothing, yet its vacuum step lies 0.26 ± 0.05 V from that of the stack with no layer, for an unknown cause. So the zero of these shifts is unsure by about that much, and those from the blank were mostly more negative than the measured ones.", "threshold_shift_of_all_cells_V": {"mean": -1.174, "standard_error": 0.09, "cells": 127, "mean_from_the_stack_with_no_layer": -0.912}, "r2SCAN": {"vacuum_step_hafnia_less_silica_eV": -0.744, "slab_gap_eV": 3.917, "highest_filled_state_shares": {"O": 0.92, "Si": 0.04, "Hf": 0.0, "Sr": 0.0, "Ba": 0.04}, "lowest_empty_state_shares": {"O": 0.57, "Si": 0.02, "Hf": 0.26, "Sr": 0.09, "Ba": 0.05}, "threshold_shift_V": -0.826, "largest_force_left_eV_per_angstrom": 0.076, "dopants": {"Ba": {"effective_coordination_number": 6.08, "oxygen_bond_angstrom": 2.747, "share_of_its_oxygens_on_Si": 0.74, "share_of_its_oxygens_on_Hf": 0.43}, "Sr": {"effective_coordination_number": 5.3, "oxygen_bond_angstrom": 2.514, "share_of_its_oxygens_on_Si": 0.52, "share_of_its_oxygens_on_Hf": 0.67}}, "Si_O_Si_bridges": 41, "oxygens_on_one_Si": 14, "O_O_bonds": 0}, "structure_from_the_learned_potentials": {"cell_angstrom": [10.5, 10.5, 29.0], "elements": "O Si Si O O Si Si O O Si O O O O O O Si Si O O O O O Si O O O O O Si O O Si Si Si O O O O O Si O Si O O Si O Si O O O O O O Si Si Si O Si O Si O O O O O Si Si Si O O O O O O O Hf O O Hf Hf O Hf O Hf O O Hf O O O Hf O O Hf O Hf O O Hf O O O O Hf O O O Hf Hf O O O Hf O Hf O Hf O O O Hf O Hf O Hf O O O Hf O O Hf O O Hf O Hf O O O Hf O O Sr O O O O Ba O O Sr Sr Ba Sr O Ba O Ba", "tags": "0111011010010010000011001111000001011000110100110100011000110100110110001221211212112121121222211112112222122112222121112112211212111221221121221111111111111111", "positions_angstrom": [[3.617, 1.126, 7.251], [1.484, 1.436, 10.724], [7.264, 0.403, 11.346], [8.24, 1.05, 10.18], [2.63, 7.328, 5.424], [3.804, 7.641, 12.553], [4.195, 9.645, 14.994], [6.095, 4.151, 5.661], [9.047, 8.012, 13.516], [1.507, 3.139, 6.047], [9.418, 0.23, 5.878], [5.596, 9.917, 15.775], [2.141, 4.634, 5.808], [0.182, 6.115, 5.87], [6.052, 3.353, 10.13], [10.441, 2.784, 5.714], [6.279, 2.517, 5.851], [1.749, 6.162, 6.2], [7.219, 9.412, 6.729], [8.988, 1.961, 7.801], [3.99, 0.67, 14.377], [1.235, 2.49, 11.888], [2.459, 2.173, 5.15], [8.832, 9.543, 6.83], [4.424, 8.5, 13.837], [1.915, 8.276, 9.849], [8.721, 7.138, 10.883], [0.24, 5.427, 10.788], [9.32, 8.074, 6.434], [2.61, 7.685, 8.52], [4.846, 8.746, 6.191], [6.202, 2.205, 7.45], [6.778, 5.261, 6.651], [9.002, 8.317, 11.941], [9.443, 6.507, 6.806], [0.264, 1.193, 9.694], [5.737, 0.444, 10.962], [1.699, 2.822, 7.642], [9.465, 6.393, 8.437], [7.808, 2.2, 5.399], [9.438, 4.984, 15.735], [4.571, 8.053, 11.16], [3.26, 8.761, 5.967], [8.309, 4.709, 10.25], [5.09, 1.649, 5.135], [9.194, 1.832, 6.176], [2.809, 1.83, 9.816], [1.497, 8.972, 11.237], [9.324, 9.931, 8.329], [6.024, 6.117, 10.322], [3.969, 6.852, 8.833], [2.619, 8.9, 7.445], [6.53, 4.688, 8.151], [1.989, 0.01, 11.379], [6.758, 4.749, 10.754], [3.077, 2.262, 8.278], [6.088, 8.315, 7.097], [6.265, 6.781, 6.607], [9.44, 5.93, 10.036], [2.216, 8.126, 12.458], [3.602, 1.123, 5.62], [6.681, 4.494, 12.331], [8.343, 5.433, 6.307], [1.749, 6.509, 7.808], [7.796, 9.393, 11.739], [8.962, 6.446, 16.372], [5.746, 3.326, 8.528], [9.326, 0.912, 9.01], [5.189, 7.378, 9.795], [5.972, 8.356, 8.73], [3.092, 10.142, 5.117], [4.138, 3.494, 8.378], [3.966, 8.083, 18.704], [0.376, 7.879, 21.859], [0.424, 9.63, 23.814], [9.726, 4.031, 17.055], [1.79, 9.628, 22.339], [2.922, 9.414, 16.005], [3.314, 6.008, 16.369], [7.039, 2.622, 22.358], [9.974, 0.082, 17.823], [5.628, 0.876, 21.869], [3.272, 4.03, 16.027], [6.994, 2.624, 20.262], [9.631, 4.373, 23.45], [9.594, 6.183, 19.437], [8.483, 9.626, 23.88], [7.902, 2.896, 16.965], [1.523, 2.595, 20.215], [8.15, 4.372, 22.071], [3.911, 0.424, 19.0], [7.039, 6.123, 22.357], [3.226, 9.626, 23.874], [8.485, 6.126, 23.879], [1.79, 2.628, 22.337], [8.965, 1.717, 18.178], [0.348, 7.76, 19.757], [1.445, 7.763, 17.923], [4.571, 5.763, 19.299], [7.042, 9.624, 22.353], [9.984, 10.23, 15.916], [1.668, 9.377, 20.056], [5.669, 2.622, 23.83], [5.624, 4.371, 21.871], [1.789, 6.128, 22.339], [2.905, 7.879, 22.055], [1.392, 0.692, 17.878], [8.154, 7.874, 22.066], [9.629, 7.875, 23.449], [5.846, 4.314, 19.79], [6.167, 1.79, 17.818], [5.625, 7.867, 21.871], [8.484, 2.622, 23.883], [9.631, 0.875, 23.448], [5.67, 6.12, 23.83], [5.316, 1.533, 15.985], [0.374, 4.377, 21.858], [5.731, 1.05, 19.702], [8.098, 4.201, 15.205], [5.112, 3.499, 15.355], [0.426, 2.628, 23.815], [2.853, 6.189, 18.38], [7.126, 4.502, 18.097], [4.372, 4.376, 23.452], [5.668, 9.624, 23.82], [8.104, 6.312, 18.202], [1.75, 6.26, 20.122], [2.908, 0.876, 22.053], [6.429, 9.666, 20.101], [4.372, 7.875, 23.452], [6.921, 6.131, 20.215], [7.552, 1.26, 12.705], [2.766, 2.261, 18.808], [2.903, 4.38, 22.055], [0.425, 6.126, 23.816], [5.679, 7.784, 19.676], [0.378, 0.882, 21.857], [4.374, 0.875, 23.45], [9.511, 8.947, 18.782], [4.454, 2.833, 19.737], [8.156, 0.874, 22.063], [2.635, 9.498, 18.294], [3.227, 2.627, 23.866], [3.227, 6.129, 23.871], [7.866, 10.044, 14.485], [7.287, 1.676, 15.532], [3.835, 6.093, 12.914], [2.171, 3.433, 14.604], [6.765, 7.69, 18.047], [9.032, 3.292, 12.587], [0.003, 5.234, 14.574], [3.452, 2.061, 16.783], [1.685, 1.153, 15.237], [1.65, 4.871, 12.643], [4.648, 2.151, 12.177], [9.977, 3.717, 19.727], [2.449, 4.15, 17.994], [6.105, 5.806, 14.431], [10.421, 9.009, 11.491], [0.644, 7.751, 15.222]]}, "structure_after_r2SCAN": {"cell_angstrom": [10.5, 10.5, 29.0], "elements": "O Si Si O O Si Si O O Si O O O O O O Si Si O O O O O Si O O O O O Si O O Si Si Si O O O O O Si O Si O O Si O Si O O O O O O Si Si Si O Si O Si O O O O O Si Si Si O O O O O O O Hf O O Hf Hf O Hf O Hf O O Hf O O O Hf O O Hf O Hf O O Hf O O O O Hf O O O Hf Hf O O O Hf O Hf O Hf O O O Hf O Hf O Hf O O O Hf O O Hf O O Hf O Hf O O O Hf O O Sr O O O O Ba O O Sr Sr Ba Sr O Ba O Ba", "tags": "0111011010010010000011001111000001011000110100110100011000110100110110001221211212112121121222211112112222122112222121112112211212111221221121221111111111111111", "positions_angstrom": [[3.617, 1.126, 7.251], [1.489, 1.36, 10.676], [7.284, 0.327, 11.248], [8.387, 1.101, 10.258], [2.63, 7.328, 5.424], [4.061, 7.599, 12.485], [4.67, 9.67, 14.732], [6.095, 4.151, 5.661], [8.792, 7.715, 13.464], [1.507, 3.139, 6.047], [9.418, 0.23, 5.878], [6.072, 9.969, 15.5], [2.141, 4.634, 5.808], [0.182, 6.115, 5.87], [6.123, 3.346, 10.102], [10.441, 2.784, 5.714], [6.279, 2.517, 5.851], [1.749, 6.162, 6.2], [7.219, 9.412, 6.729], [8.988, 1.961, 7.801], [4.44, 0.638, 14.051], [1.136, 2.376, 11.838], [2.459, 2.173, 5.15], [8.832, 9.543, 6.83], [4.838, 8.427, 13.683], [1.897, 8.227, 9.864], [8.767, 7.07, 10.804], [0.365, 5.423, 10.639], [9.32, 8.074, 6.434], [2.61, 7.685, 8.52], [4.846, 8.746, 6.191], [6.202, 2.205, 7.45], [6.778, 5.261, 6.651], [9.02, 8.157, 11.939], [9.443, 6.507, 6.806], [0.36, 1.106, 9.559], [5.831, 0.344, 10.67], [1.699, 2.822, 7.642], [9.465, 6.393, 8.437], [7.808, 2.2, 5.399], [10.114, 4.884, 15.417], [4.699, 8.091, 11.076], [3.26, 8.761, 5.967], [8.402, 4.64, 10.158], [5.09, 1.649, 5.135], [9.194, 1.832, 6.176], [2.832, 1.813, 9.817], [1.589, 8.877, 11.3], [9.324, 9.931, 8.329], [6.085, 6.084, 10.264], [3.969, 6.852, 8.833], [2.619, 8.9, 7.445], [6.53, 4.688, 8.151], [1.962, -0.056, 11.357], [6.868, 4.738, 10.701], [3.077, 2.262, 8.278], [6.088, 8.315, 7.097], [6.265, 6.781, 6.607], [9.51, 5.864, 9.981], [2.488, 8.15, 12.47], [3.602, 1.123, 5.62], [6.853, 4.5, 12.269], [8.343, 5.433, 6.307], [1.749, 6.509, 7.808], [8.011, 9.4, 11.661], [9.819, 6.304, 16.196], [5.746, 3.326, 8.528], [9.362, 0.912, 8.998], [5.237, 7.34, 9.751], [5.972, 8.356, 8.73], [3.092, 10.142, 5.117], [4.138, 3.494, 8.378], [4.562, 8.146, 18.289], [1.043, 7.92, 21.374], [1.092, 9.672, 23.329], [10.496, 3.716, 16.522], [2.458, 9.67, 21.854], [3.385, 9.46, 15.71], [4.062, 6.037, 15.898], [7.706, 2.663, 21.873], [10.571, -0.057, 17.522], [6.295, 0.918, 21.384], [3.854, 4.06, 15.511], [7.656, 2.65, 19.777], [10.298, 4.414, 22.965], [10.289, 6.083, 19.177], [9.15, 9.668, 23.394], [8.548, 2.864, 16.63], [2.177, 2.65, 19.744], [8.818, 4.413, 21.586], [4.522, 0.48, 18.556], [7.706, 6.164, 21.872], [3.893, 9.668, 23.389], [9.152, 6.167, 23.394], [2.457, 2.669, 21.852], [9.512, 1.535, 17.822], [1.036, 7.66, 19.306], [2.09, 7.744, 17.475], [5.283, 5.805, 18.761], [7.71, 9.665, 21.868], [10.508, 10.167, 15.616], [2.137, 9.44, 19.546], [6.336, 2.663, 23.345], [6.291, 4.413, 21.386], [2.456, 6.17, 21.854], [3.572, 7.92, 21.57], [1.939, 0.719, 17.451], [8.821, 7.915, 21.581], [10.296, 7.916, 22.964], [6.552, 4.372, 19.3], [6.731, 1.893, 17.349], [6.292, 7.909, 21.386], [9.151, 2.663, 23.398], [10.299, 0.917, 22.963], [6.337, 6.162, 23.345], [5.909, 1.622, 15.506], [1.041, 4.419, 21.373], [6.36, 1.096, 19.232], [8.668, 4.284, 14.945], [5.686, 3.541, 14.887], [1.094, 2.669, 23.33], [3.549, 6.224, 17.878], [7.956, 4.573, 17.738], [5.04, 4.417, 22.966], [6.336, 9.666, 23.335], [8.854, 6.543, 17.925], [2.482, 6.28, 19.661], [3.575, 0.918, 21.568], [7.083, 9.717, 19.597], [5.04, 7.916, 22.966], [7.586, 6.231, 19.747], [7.353, 1.152, 12.652], [3.419, 2.347, 18.344], [3.571, 4.422, 21.57], [1.092, 6.167, 23.331], [6.3, 7.84, 19.177], [1.046, 0.923, 21.372], [5.041, 0.916, 22.965], [10.014, 8.603, 18.217], [5.113, 2.912, 19.253], [8.823, 0.916, 21.578], [3.241, 9.566, 17.864], [3.894, 2.669, 23.381], [3.894, 6.17, 23.386], [8.277, 9.964, 14.359], [7.94, 1.723, 15.146], [4.068, 6.048, 12.766], [2.834, 3.35, 14.066], [7.326, 7.717, 17.525], [9.038, 3.087, 12.548], [0.622, 5.213, 14.228], [4.045, 2.113, 16.317], [2.115, 1.202, 14.901], [1.946, 4.758, 12.259], [4.792, 2.163, 12.026], [10.556, 3.642, 19.316], [3.078, 4.215, 17.492], [6.647, 6.034, 14.312], [10.572, 8.724, 11.812], [1.157, 7.729, 14.935]]}, "run_times": ["melt and quench of 2 cells with the learned potential PET-MAD, 64 runs (160 atoms): 2,020 to 5,320 s each on 4 vCPUs (AMD EPYC, Intel Xeon).", "r²SCAN relaxation, 127 runs (160 atoms): 115 to 1,219 s each on 16 vCPUs (AMD EPYC, Intel Xeon).", "HSE06 single point, 4 runs (160 atoms): 393 to 486 s each on 16 vCPUs (AMD EPYC)."]}